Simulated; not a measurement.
{"formula": "Zn3Te2Se", "space_group": "Cc", "property": "point defect", "of": {"defect": "Te on Se's site"}, "method": {"name": "DD-RSH-CAM supercell at one k-point, with the atoms held where r²SCAN+rVV10 left them after a search in PBEsol, and corrected for its size", "program": "VASP 6.6.1, with our DFT code for the band gap and the permittivities, and pydefect 0.10.1 for the correction", "known_error": "This sort of defect wasn't checked systematically, but donors' levels deeper than 0.1 eV were 0.4 eV from measured ones on average, and anion vacancies' 0.2 eV."}, "notes": ["Charges from +2 to −2 were calculated, in a supercell of 48 atoms whose images lie 11.1 Å apart. There, at one mean-value k-point, away from Γ, VASP relaxed 15 defect structures with PBEsol, and then, with r²SCAN+rVV10, the best at each charge that the defect held. A relaxation stops, often at its first step in the second functional, once it is predicted to gain under 4 meV more in the first or 8 meV in the second, and that gain is counted. One that runs out of steps may have up to 50 meV left. The size correction (after Kumagai and Oba) uses a static permittivity of 10.1 to 10.2 by axis.", "An electron that might trap itself beside it wasn't sought. Only the nearest neighbours are listed, so longer bonds may be left out.", "The remaining notes are on the crystal's structure and ground state.", "The gap in r²SCAN+rVV10 is typically 20 to 30% too narrow, by our tests.", "With spin–orbit coupling a gap in r²SCAN+rVV10 is usually too narrow, so it needn't be nearer the real one than the gap without."], "values": {"host_band_gap_eV": 2.72, "stable_charges": [0], "transition_levels": []}, "structure": {"cell": {"a": 7.269, "b": 12.589, "c": 7.265, "beta": 109.43}, "sites": [["Zn", "4a", 0, 0.0751, 0], ["Zn", "4a", 0.0044, 0.2396, 0.5187], ["Zn", "4a", 0.0268, 0.4165, 0.0199], ["Te", "4a", 0.3847, 0.0846, 0.1374], ["Te", "4a", 0.3854, 0.253, 0.6371], ["Se", "4a", 0.3853, 0.42, 0.1382]], "relaxed_in": "r²SCAN+rVV10", "starting_structure": "a calculated one from the Alexandria database"}, "ground_state": {"method": "r²SCAN+rVV10", "program": "our DFT code", "energy_above_hull_meV_per_atom": 13, "magnetic_order": "none"}, "notes_on_the_results": {"notes": ["VASP then ran DD-RSH-CAM on one of the defect's structures and on the perfect cell, with the atoms held. Those are the states that were stable in r²SCAN or might become so, and the hybrid hasn't tested any other charge. The valence-band top is the perfect cell's highest level, moved by r²SCAN's step from its k-point to the true top, and the gap of 2.7 eV is DD-RSH-CAM's by our DFT code. These values leave out spin–orbit coupling, which narrows the ground state's gap by 0.21 eV. DD-RSH-CAM's share of exact exchange falls from 100% at short range to 14% at long range, which is the inverse of the crystal's electronic permittivity, and is half way between at 0.4 Å.", "The defect is neutral at every Fermi level, with no level found in the gap. No positive state was found to be stable in the gap. No negative state was found to be stable in the gap.", "Counting from the valence-band top, the study from r²SCAN+rVV10's energies, in HSE06's gap of 2.2 eV, has no level in the gap.", "At a charge of 0, it has 4 Zn at 2.60 Å, where Se had 4 Zn at 2.47 Å."]}, "run_times": {"this_property": ["Our DFT code, r²SCAN DFPT permittivity and Born charges with their ground state (12 atoms, 60 k-points, 5×5×5 k-mesh for the density and further k-points of its own for the field's response): 9.6 min on 4 vCPUs (Intel Xeon).", "Our DFT code, RPA@r²SCAN dielectric matrix at one q-point with its ground state (12 atoms, 3 k-points, 1,308 empty bands, 150 eV screening cutoff): 34 s on 16 vCPUs (AMD EPYC).", "Our DFT code, DD-RSH-CAM single point (12 atoms, 36 k-points): 96 s on 16 vCPUs (AMD EPYC).", "Our DFT code, DD-RSH-CAM's screened stand-in single point with band energies (12 atoms, 36 k-points, bands at 2 k-points): 3.1 min on 16 vCPUs (AMD EPYC).", "Our DFT code, r²SCAN single point, 2 runs (12 atoms): 22 s (5×5×5 k-mesh) and 29 s (36 k-points) on 4 vCPUs.", "Our DFT code, r²SCAN single point with band energies, 2 runs (12 atoms, 36 k-points): 11 s (bands at 83 k-points) and 11 s (bands at 19 k-points) on 16 vCPUs (AMD EPYC).", "Our DFT code, r²SCAN single point with band energies (12 atoms, 4×4×4 k-mesh, bands at 4 k-points): 25 s on 4 vCPUs (AMD EPYC).", "Our DFT code, HSE06 single point with band energies (12 atoms, 36 k-points, bands at 2 k-points): 2.5 min on 16 vCPUs (AMD EPYC).", "Our DFT code, r²SCAN DFPT Γ-point phonons, permittivity and Born charges with their ground state (12 atoms, 60 k-points, 5×5×5 k-mesh for the density and further k-points of its own for the field's response): 3.7 min on 16 vCPUs (AMD EPYC).", "pydefect, finite-size charge corrections, 12 runs: 2 to 4 s each on 4 vCPUs (AMD EPYC), summing to 28 s.", "Its runs, timed or not, include those on the perfect crystal, and the semilocal search for the defect's structures."]}}